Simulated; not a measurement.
{"formula": "MgMnSi2O6", "space_group": "C2/c", "property": "lattice thermal conductivity", "of": {"temperature_K": 300}, "method": {"name": "the phonons' Boltzmann equation with three-phonon, four-phonon and isotope scattering but none by spins, and wave-like tunnelling between branches, on forces from r²SCAN+U", "program": "The DFT code, phono3py 4.13 and FourPhonon 1.3, with our own scripts for the force constants", "known_error": "In our test of r²SCAN near 300 K on 44 crystals that are bonded in three dimensions, it lay typically 13% above single crystals' measured values and 50% above polycrystals', and one in ten was off by a factor of 2. None of those was a metal or a magnet, or held hydrogen."}, "notes": ["The crystal is taken as perfectly ordered, and any mixing of its elements on one kind of site, as in a solid solution, would usually lower the conductivity, and greatly if their masses differ widely.", "The conductivity is a mean over directions, for the perfect lattice as it is at 0 K, whether or not that survives to this temperature.", "The force constants were fitted to the forces in 70 randomly displaced supercells, with Born charges found by perturbation theory with PBEsol+U, on the crystal as relaxed in that, with a U of 3.9 eV on Mn.", "The forces are those of the antiferromagnetic state that was calculated, at 0 K. Heat that the spins carry is left out, and so is their scattering of phonons. That scattering would lower the lattice's part, above all where the spins are disordered. In our test at 300 K, MnF₂, MnO and MnTe, and NiO and Fe₂O₃ with a U, came out at 0.7 to 1.4 times their measured conductivities, but Cr₂O₃ at 3.4 times.", "The strongest bonds set the cubic forces' share, which says little of a loosely held atom.", "The carriers' medians are weighted by the heat that each mode carries, and that of the free path needn't be the product of the other two. These medians follow whichever modes still carry the heat, so more scattering can raise them.", "The carriers' speed along a direction is only its part that way, and the figures that name no direction are of the mean.", "Branches are counted from the lowest at each wavevector.", "The phonons' mesh has 350 wavevectors, and a listed mode's share of the heat is that of all its equivalent wavevectors together. The modes nearest Γ also stand for the longer waves that the mesh misses, so their shares, and those of the lowest frequencies, depend on the mesh.", "Tunnelling between branches is in the conductivity, and is left out of the shares of the heat and of the medians.", "An element's sites are numbered in the order in which the structure lists them.", "The heat capacity and the diffusivity too are the vibrations' alone.", "Wavevectors q are in the reciprocal axes of the conventional cell.", "The remaining notes are on the crystal's structure and ground state.", "In our tests on oxides of divalent Mn or Ni, the gap in r²SCAN with a U was mostly too narrow, by up to 1.8 eV.", "r²SCAN+U can choose the wrong magnetic order, or give one to a crystal that really has none."], "structure": {"cell": {"a": 10.208, "b": 8.99, "c": 5.394, "beta": 112.45}, "sites": [["Mg", "4e", 0, 0.2588, 0.25], ["Mn", "4e", 0, 0.8977, 0.25], ["Si", "8f", 0.2065, 0.4125, 0.6916], ["O", "8f", 0.1193, 0.2608, 0.6426], ["O", "8f", 0.1225, 0.0979, 0.1764], ["O", "8f", 0.1542, 0.5261, 0.8768]], "relaxed_in": "r²SCAN+U (U = 1.7 eV on Mn)", "starting_structure": "a calculated one from the Materials Project"}, "values": {"conductivity_W_per_m_K": 4.5, "conductivity_by_axis_W_per_m_K": {"a": 3.8, "b": 2.8, "c": 6.5}, "principal_conductivities_W_per_m_K": [2.8, 3.7, 6.8], "isotopically_pure_conductivity_W_per_m_K": 4.5, "conductivity_in_100_nm_grains_W_per_m_K": 3.6, "conductivity_by_axis_within_one_100_nm_grain_W_per_m_K": {"a": 3.0, "b": 2.3, "c": 5.4}, "frequency_below_which_heat_is_carried_in_100_nm_grains_cm-1": {"50%": 112, "90%": 387}, "percent_of_heat_by_the_lowest_three_branches_in_100_nm_grains": 52, "lattice_thermal_diffusivity_mm2_per_s": 1.8, "isochoric_heat_capacity_MJ_per_m3_K": 2.42, "heat_carriers": {"median_free_path_nm": 12, "median_speed_km_per_s": 3.5, "median_lifetime_ps": 3.2, "percent_of_heat_capacity_that_carries_half_the_heat": 1.3}, "heat_carriers_along_the_best_direction": {"median_speed_km_per_s": 3.0, "median_lifetime_ps": 2.4, "percent_of_heat_capacity_that_carries_half_the_heat": 1.3}, "heat_carriers_along_the_worst_direction": {"median_speed_km_per_s": 2.4, "median_lifetime_ps": 3.7, "percent_of_heat_capacity_that_carries_half_the_heat": 0.51}, "frequency_below_which_heat_is_carried_cm-1": {"50%": 89, "90%": 318}, "percent_of_heat_by_frequency_cm-1": {"0 to 50": 25, "50 to 100": 31, "100 to 150": 14, "150 to 200": 8, "200 to 250": 7, "250 to 300": 5, "300 to 350": 2, "350 to 400": 1, "400 to 450": 2, "450 to 500": 1, "over 500": 5}, "percent_of_heat_by_branch": {"1": 18, "2": 28, "3": 15, "4": 3, "5": 2, "6": 3, "7 to 60": 31}, "modes_that_carry_the_most_heat": [{"branch": 1, "at": "q = (0, 0, 1/7)", "equivalent_wavevectors": 2, "frequency_cm-1": 39, "speed_km_per_s": 4.1, "lifetime_ps": 45, "percent_of_heat": 4.2}, {"branch": 2, "at": "q = (0, 0, 1/7)", "equivalent_wavevectors": 2, "frequency_cm-1": 41, "speed_km_per_s": 4.2, "lifetime_ps": 38, "percent_of_heat": 3.7}, {"branch": 3, "at": "q = (1/5, 0, 0)", "equivalent_wavevectors": 2, "frequency_cm-1": 56, "speed_km_per_s": 7.7, "lifetime_ps": 14, "percent_of_heat": 3.4}, {"branch": 2, "at": "q = (0, 1/5, 0)", "equivalent_wavevectors": 2, "frequency_cm-1": 33, "speed_km_per_s": 4.3, "lifetime_ps": 28, "percent_of_heat": 2.4}, {"branch": 2, "at": "q = (1/5, 0, −1/7)", "equivalent_wavevectors": 2, "frequency_cm-1": 38, "speed_km_per_s": 4.4, "lifetime_ps": 21, "percent_of_heat": 2.2}, {"branch": 1, "at": "q = (1/5, 1/5, 0)", "equivalent_wavevectors": 4, "frequency_cm-1": 35, "speed_km_per_s": 3.5, "lifetime_ps": 21, "percent_of_heat": 2.0}, {"branch": 2, "at": "q = (1/5, 0, 0)", "equivalent_wavevectors": 2, "frequency_cm-1": 26, "speed_km_per_s": 3.7, "lifetime_ps": 28, "percent_of_heat": 1.6}, {"branch": 1, "at": "q = (1/5, 1/5, −1/7)", "equivalent_wavevectors": 4, "frequency_cm-1": 39, "speed_km_per_s": 3.1, "lifetime_ps": 18, "percent_of_heat": 1.6}], "heat_capacity_weighted_anharmonic_linewidth_percent_of_frequency": 2.4, "cubic_forces_at_classical_thermal_displacements_percent_of_harmonic": 13, "four_phonon_percent_of_heat_carrying_phonons_scattering": 12, "tunnelling_percent_of_conductivity": 14}, "ground_state": {"method": "r²SCAN+U", "program": "dft", "energy_above_hull_meV_per_atom": 33, "magnetic_order": "antiferromagnetic"}, "notes_on_the_results": {"notes": ["The direction of the lowest principal value lies along b.", "The conductivity would be 13% higher without four-phonon scattering, and unchanged in the relaxation-time approximation.", "Our own correction for the longest sound waves, which phono3py's mesh samples poorly, gives 12% of the conductivity.", "The grains' walls are taken to scatter every phonon. The conductivity in grains includes 0.61 W/(m K) of tunnelling, which was calculated again with the walls' scattering added to the modes' widths. The values by axis within one grain include tunnelling.", "Tunnelling isn't calculated again for the mean values without four-phonon scattering and with one isotope of each element, but is held at 0.61 W/(m K).", "By the fitted force constants, the lowest optical mode at Γ is 104 cm⁻¹, with 75% of its kinetic energy on O (66% on O3) and 24% on Si; and the lowest mode of the waves that double the cell, at the zone-boundary point q = (1, 0, 0), is 50 cm⁻¹, with 61% of its kinetic energy on O (31% on O1 and 23% on O3), 24% on Si and 15% on Mg. A mode can be low because its atoms are heavy, so these shares needn't show which atom is held most loosely.", "A separate calculation of its harmonic spectrum, by frozen waves, found no imaginary mode at its own wavevectors.", "The remaining notes are on the crystal's structure and ground state.", "The crystal lies 33 meV per atom above another structure of this formula, one from the Materials Project in space group Pbca."]}, "run_times": {"this_property": ["Drawing of randomly displaced supercells: 3 s on 4 vCPUs (Intel Xeon).", "r²SCAN+U single point, 74 runs (spin-polarised): from 8 s (80 atoms, 4 k-points) to 42 s (100 atoms, 2×2×2 k-mesh) on 16 vCPUs (AMD EPYC), summing to 25 min.", "PBEsol+U single point, 2 runs (20 atoms, spin-polarised): 20 s (45 k-points) and 88 s (175 k-points) on 4 vCPUs (Intel Xeon).", "PBEsol+U relaxation (20 atoms, 45 k-points, spin-polarised, 7 steps): 42 s on 4 vCPUs (Intel Xeon 6975P-C).", "PBEsol+U single point with band energies, 2 runs (20 atoms, 175 k-points, spin-polarised): 58 s (bands at 79 k-points) and 2.0 min (bands at 23 k-points) on 4 vCPUs.", "PBEsol+U DFPT permittivity and Born charges with their ground state (20 atoms, 45 k-points, 96-point k-mesh for the field's response in a reduced basis, spin-polarised): 69 s on one H100 GPU.", "phono3py and FourPhonon, phonon Boltzmann transport with three-phonon scattering and randomly sampled four-phonon processes, after a fit of force constants to given forces (20 atoms, 350 three-phonon q-points): 4.2 min on 16 vCPUs (AMD EPYC).", "Together these used 8.0 vCPU-hours and 69 s of an H100."]}}